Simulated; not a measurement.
{"material": "amorphous Al₀.₈Hf₀.₂O₁.₆ on 4H-SiC", "family": "amorphous insulators on GaN and silicon carbide", "design": {"channel": "4H-SiC", "host": "Al", "guest": "Hf", "share": 0.2, "nitrogen": 0}, "what": "one periodic stack of amorphous Al₀.₈Hf₀.₂O₁.₆ and 4H-SiC(0001), with two interfaces", "formula": "Al32Hf8C120H24O76Si120", "method": "Quenched from the melt with the learned potential PET-MAD, and partly relaxed in r²SCAN with the channel's inner planes held. The barriers use this stack's line-up, HSE06 edges for the channel, and dielectric-dependent PBE0 edges for the vibrating glass. The channel is two mirrored halves, whose backs are capped with hydrogen and face each other across a gap.", "check_against_measurements": {"summary": "Barriers for holes were compared with 18 photoemission values from three groups, mostly of simple oxides on GaN. A change of insulator within one group's values was 0.63 eV off, against 1.03 eV for predicting no change, but among the metal oxides alone it was hardly better than predicting no change. Barriers for electrons failed the same check (1.6 eV off, no better than no change), and oxynitrides, the interface's own dipole and the other properties are unchecked.", "properties": {"barrier for holes": {"bar": "missed, with an error in a change of 0.63 eV, where 0.5 was allowed and predicting no change gives 1.03", "least_change_taken_as_resolved": "0.65 eV"}}, "failed": {"barrier for electrons": "an error in a change of 1.63 eV, against a bar of 0.50 and 1.60 for predicting no change"}}, "known_limit": "Against 12 measured cases on GaN and SiC, ten of this method's conduction edges were within about 0.8 eV, as often high as low. MgO's was about 3 eV too low, and that of an oxide of Al and Ti 1.5 eV too high. So a change in the barrier for electrons between insulators was no better than predicting none.", "caveats": ["By our own rule, a cell is partly crystallised if its cations' strongest Bragg peak is over half a perfect crystal's. Glassy ones have 0.15 to 0.4 of it, and some lie between.", "The hybrid's gaps of these glasses can miss those of real films by about 2 eV either way. Silica's is 9.9 eV against a measured 8.9 (Afanas'ev and Stesmans, 2000), and MgO's barriers on GaN are 2.3 eV for holes and 0.1 for electrons, against a measured 1.2 and 2.8 (Supardan and colleagues, 2019)."], "against_photoemission": "This very pair wasn't compared. In the check's Al₂O₃ on 4H-SiC, the insulator's conduction edge over the channel's valence edge is 0.82 eV below one group's measured value, and the barrier for holes is 0.71 eV above one group's measured value. This design may miss by another amount.", "quench_ps": 13.8, "partly_crystallised": false, "strongest_bragg_peak_of_the_cations": 0.214, "barriers_ev": {"electrons": 0.859, "holes": 3.08}, "r2scan_gap_at_one_k_point_ev": 2.426, "largest_force_left_ev_angstrom": 0.096, "structure_from_learned_potential": {"lattice_angstrom": [[9.228, 5.328, 0.0], [-9.228, 5.328, 0.0], [0.0, 0.0, 44.56]], "sites_fractional": [["Si", 0.0008, 0.5019, 0.6158], ["Si", 0.1654, 0.8401, 0.6174], ["Si", 0.0009, 0.0011, 0.6165], ["Si", 0.1702, 0.3324, 0.6144], ["Si", 0.3302, 0.667, 0.6151], ["Si", 0.3387, 0.17, 0.614], ["Si", 0.4993, 0.5005, 0.614], ["Si", 0.6638, 0.8352, 0.6156], ["Si", 0.5022, 0.0068, 0.6157], ["Si", 0.6725, 0.3388, 0.6148], ["Si", 0.8297, 0.6701, 0.6164], ["Si", 0.833, 0.1686, 0.6143], ["C", 0.1649, 0.6708, 0.602], ["C", 0.3347, 0.0018, 0.6013], ["C", 0.1683, 0.1659, 0.6009], ["C", 0.333, 0.5008, 0.6005], ["C", 0.4985, 0.8367, 0.602], ["C", 0.5044, 0.337, 0.6003], ["C", 0.6639, 0.669, 0.6008], ["C", 0.8334, 0.0009, 0.6018], ["C", 0.6683, 0.1703, 0.6002], ["C", 0.8363, 0.5052, 0.6017], ["C", 0.9979, 0.8349, 0.6019], ["C", 0.0027, 0.335, 0.6014], ["Si", 0.1659, 0.6677, 0.5592], ["Si", 0.3334, 0.9999, 0.5588], ["Si", 0.1666, 0.1661, 0.5585], ["Si", 0.3332, 0.5, 0.5583], ["Si", 0.4997, 0.8341, 0.559], ["Si", 0.501, 0.334, 0.5582], ["Si", 0.6663, 0.6672, 0.5586], ["Si", 0.8333, 0.9997, 0.5589], ["Si", 0.6667, 0.1672, 0.5583], ["Si", 0.8341, 0.5012, 0.5589], ["Si", 0.9995, 0.8335, 0.5592], ["Si", 0.0006, 0.3337, 0.5587], ["C", 0.1667, 0.5, 0.5445], ["C", 0.3333, 0.8333, 0.5445], ["C", 0.1667, 1.0, 0.5445], ["C", 0.3333, 0.3333, 0.5445], ["C", 0.5, 0.6667, 0.5445], ["C", 0.5, 0.1667, 0.5445], ["C", 0.6667, 0.5, 0.5445], ["C", 0.8333, 0.8333, 0.5445], ["C", 0.6667, 1.0, 0.5445], ["C", 0.8333, 0.3333, 0.5445], ["C", 0.0, 0.6667, 0.5445], ["C", 0.0, 0.1667, 0.5445], ["Si", 0.1667, 0.5, 0.502], ["Si", 0.3333, 0.8333, 0.502], ["Si", 0.1667, 1.0, 0.502], ["Si", 0.3333, 0.3333, 0.502], ["Si", 0.5, 0.6667, 0.502], ["Si", 0.5, 0.1667, 0.502], ["Si", 0.6667, 0.5, 0.502], ["Si", 0.8333, 0.8333, 0.502], ["Si", 0.6667, 1.0, 0.502], ["Si", 0.8333, 0.3333, 0.502], ["Si", 0.0, 0.6667, 0.502], ["Si", 0.0, 0.1667, 0.502], ["C", 0.1667, 0.6667, 0.4878], ["C", 0.3333, 0.0, 0.4878], ["C", 0.1667, 0.1667, 0.4878], ["C", 0.3333, 0.5, 0.4878], ["C", 0.5, 0.8333, 0.4878], ["C", 0.5, 0.3333, 0.4878], ["C", 0.6667, 0.6667, 0.4878], ["C", 0.8333, 0.0, 0.4878], ["C", 0.6667, 0.1667, 0.4878], ["C", 0.8333, 0.5, 0.4878], ["C", 0.0, 0.8333, 0.4878], ["C", 0.0, 0.3333, 0.4878], ["Si", 0.1667, 0.6667, 0.4455], ["Si", 0.3333, 0.0, 0.4455], ["Si", 0.1667, 0.1667, 0.4455], ["Si", 0.3333, 0.5, 0.4455], ["Si", 0.5, 0.8333, 0.4455], ["Si", 0.5, 0.3333, 0.4455], ["Si", 0.6667, 0.6667, 0.4455], ["Si", 0.8333, 0.0, 0.4455], ["Si", 0.6667, 0.1667, 0.4455], ["Si", 0.8333, 0.5, 0.4455], ["Si", 0.0, 0.8333, 0.4455], ["Si", 0.0, 0.3333, 0.4455], ["C", 1.0, 0.5, 0.4315], ["C", 0.1667, 0.8333, 0.4315], ["C", 0.0, 0.0, 0.4315], ["C", 0.1667, 0.3333, 0.4315], ["C", 0.3333, 0.6667, 0.4315], ["C", 0.3333, 0.1667, 0.4315], ["C", 0.5, 0.5, 0.4315], ["C", 0.6667, 0.8333, 0.4315], ["C", 0.5, 1.0, 0.4315], ["C", 0.6667, 0.3333, 0.4315], ["C", 0.8333, 0.6667, 0.4315], ["C", 0.8333, 0.1667, 0.4315], ["Si", 1.0, 0.5, 0.389], ["Si", 0.1667, 0.8333, 0.389], ["Si", 0.0, 0.0, 0.389], ["Si", 0.1667, 0.3333, 0.389], ["Si", 0.3333, 0.6667, 0.389], ["Si", 0.3333, 0.1667, 0.389], ["Si", 0.5, 0.5, 0.389], ["Si", 0.6667, 0.8333, 0.389], ["Si", 0.5, 1.0, 0.389], ["Si", 0.6667, 0.3333, 0.389], ["Si", 0.8333, 0.6667, 0.389], ["Si", 0.8333, 0.1667, 0.389], ["C", 0.1667, 0.6667, 0.3748], ["C", 0.3333, 0.0, 0.3748], ["C", 0.1667, 0.1667, 0.3748], ["C", 0.3333, 0.5, 0.3748], ["C", 0.5, 0.8333, 0.3748], ["C", 0.5, 0.3333, 0.3748], ["C", 0.6667, 0.6667, 0.3748], ["C", 0.8333, 0.0, 0.3748], ["C", 0.6667, 0.1667, 0.3748], ["C", 0.8333, 0.5, 0.3748], ["C", 0.0, 0.8333, 0.3748], ["C", 0.0, 0.3333, 0.3748], ["H", 0.1667, 0.6667, 0.3508], ["H", 0.3333, 0.0, 0.3508], ["H", 0.1667, 0.1667, 0.3508], ["H", 0.3333, 0.5, 0.3508], ["H", 0.5, 0.8333, 0.3508], ["H", 0.5, 0.3333, 0.3508], ["H", 0.6667, 0.6667, 0.3508], ["H", 0.8333, 0.0, 0.3508], ["H", 0.6667, 0.1667, 0.3508], ["H", 0.8333, 0.5, 0.3508], ["H", 0.0, 0.8333, 0.3508], ["H", 0.0, 0.3333, 0.3508], ["Si", 0.0028, 0.5084, 0.9976], ["Si", 0.1683, 0.8366, 0.0008], ["Si", 0.0024, 0.0016, 0.9994], ["Si", 0.1693, 0.3369, 0.9988], ["Si", 0.3297, 0.6716, 0.9987], ["Si", 0.3347, 0.1721, 0.0019], ["Si", 0.5013, 0.506, 0.0009], ["Si", 0.664, 0.8356, 0.0022], ["Si", 0.5023, 0.0031, 0.0023], ["Si", 0.6686, 0.3372, 0.0006], ["Si", 0.8319, 0.6722, 0.9995], ["Si", 0.8307, 0.1649, 0.9982], ["C", 0.1663, 0.6692, 0.0148], ["C", 0.3359, 0.0053, 0.0143], ["C", 0.167, 0.1694, 0.014], ["C", 0.334, 0.5054, 0.0134], ["C", 0.4978, 0.8352, 0.0147], ["C", 0.5013, 0.339, 0.0147], ["C", 0.6663, 0.6698, 0.0144], ["C", 0.8341, 0.0014, 0.0138], ["C", 0.6688, 0.1701, 0.0148], ["C", 0.8345, 0.5054, 0.0126], ["C", 0.9996, 0.8345, 0.0141], ["C", 0.9994, 0.3358, 0.0111], ["Si", 0.1663, 0.6665, 0.0565], ["Si", 0.3337, 0.0009, 0.057], ["Si", 0.1665, 0.1671, 0.0565], ["Si", 0.3331, 0.501, 0.0562], ["Si", 0.4991, 0.8333, 0.057], ["Si", 0.5001, 0.3344, 0.0569], ["Si", 0.6667, 0.667, 0.057], ["Si", 0.8338, 0.0006, 0.0563], ["Si", 0.6675, 0.1673, 0.0568], ["Si", 0.8343, 0.5014, 0.0559], ["Si", 0.9996, 0.833, 0.0564], ["Si", 0.9998, 0.3339, 0.0552], ["C", 0.1667, 0.5, 0.0705], ["C", 0.3333, 0.8333, 0.0705], ["C", 0.1667, 1.0, 0.0705], ["C", 0.3333, 0.3333, 0.0705], ["C", 0.5, 0.6667, 0.0705], ["C", 0.5, 0.1667, 0.0705], ["C", 0.6667, 0.5, 0.0705], ["C", 0.8333, 0.8333, 0.0705], ["C", 0.6667, 1.0, 0.0705], ["C", 0.8333, 0.3333, 0.0705], ["C", 0.0, 0.6667, 0.0705], ["C", 0.0, 0.1667, 0.0705], ["Si", 0.1667, 0.5, 0.113], ["Si", 0.3333, 0.8333, 0.113], ["Si", 0.1667, 1.0, 0.113], ["Si", 0.3333, 0.3333, 0.113], ["Si", 0.5, 0.6667, 0.113], ["Si", 0.5, 0.1667, 0.113], ["Si", 0.6667, 0.5, 0.113], ["Si", 0.8333, 0.8333, 0.113], ["Si", 0.6667, 1.0, 0.113], ["Si", 0.8333, 0.3333, 0.113], ["Si", 0.0, 0.6667, 0.113], ["Si", 0.0, 0.1667, 0.113], ["C", 0.1667, 0.6667, 0.1272], ["C", 0.3333, 0.0, 0.1272], ["C", 0.1667, 0.1667, 0.1272], ["C", 0.3333, 0.5, 0.1272], ["C", 0.5, 0.8333, 0.1272], ["C", 0.5, 0.3333, 0.1272], ["C", 0.6667, 0.6667, 0.1272], ["C", 0.8333, 0.0, 0.1272], ["C", 0.6667, 0.1667, 0.1272], ["C", 0.8333, 0.5, 0.1272], ["C", 0.0, 0.8333, 0.1272], ["C", 0.0, 0.3333, 0.1272], ["Si", 0.1667, 0.6667, 0.1695], ["Si", 0.3333, 0.0, 0.1695], ["Si", 0.1667, 0.1667, 0.1695], ["Si", 0.3333, 0.5, 0.1695], ["Si", 0.5, 0.8333, 0.1695], ["Si", 0.5, 0.3333, 0.1695], ["Si", 0.6667, 0.6667, 0.1695], ["Si", 0.8333, 0.0, 0.1695], ["Si", 0.6667, 0.1667, 0.1695], ["Si", 0.8333, 0.5, 0.1695], ["Si", 0.0, 0.8333, 0.1695], ["Si", 0.0, 0.3333, 0.1695], ["C", 1.0, 0.5, 0.1835], ["C", 0.1667, 0.8333, 0.1835], ["C", 0.0, 0.0, 0.1835], ["C", 0.1667, 0.3333, 0.1835], ["C", 0.3333, 0.6667, 0.1835], ["C", 0.3333, 0.1667, 0.1835], ["C", 0.5, 0.5, 0.1835], ["C", 0.6667, 0.8333, 0.1835], ["C", 0.5, 1.0, 0.1835], ["C", 0.6667, 0.3333, 0.1835], ["C", 0.8333, 0.6667, 0.1835], ["C", 0.8333, 0.1667, 0.1835], ["Si", 1.0, 0.5, 0.226], ["Si", 0.1667, 0.8333, 0.226], ["Si", 0.0, 0.0, 0.226], ["Si", 0.1667, 0.3333, 0.226], ["Si", 0.3333, 0.6667, 0.226], ["Si", 0.3333, 0.1667, 0.226], ["Si", 0.5, 0.5, 0.226], ["Si", 0.6667, 0.8333, 0.226], ["Si", 0.5, 1.0, 0.226], ["Si", 0.6667, 0.3333, 0.226], ["Si", 0.8333, 0.6667, 0.226], ["Si", 0.8333, 0.1667, 0.226], ["C", 0.1667, 0.6667, 0.2402], ["C", 0.3333, 0.0, 0.2402], ["C", 0.1667, 0.1667, 0.2402], ["C", 0.3333, 0.5, 0.2402], ["C", 0.5, 0.8333, 0.2402], ["C", 0.5, 0.3333, 0.2402], ["C", 0.6667, 0.6667, 0.2402], ["C", 0.8333, 0.0, 0.2402], ["C", 0.6667, 0.1667, 0.2402], ["C", 0.8333, 0.5, 0.2402], ["C", 0.0, 0.8333, 0.2402], ["C", 0.0, 0.3333, 0.2402], ["H", 0.1667, 0.6667, 0.2642], ["H", 0.3333, 0.0, 0.2642], ["H", 0.1667, 0.1667, 0.2642], ["H", 0.3333, 0.5, 0.2642], ["H", 0.5, 0.8333, 0.2642], ["H", 0.5, 0.3333, 0.2642], ["H", 0.6667, 0.6667, 0.2642], ["H", 0.8333, 0.0, 0.2642], ["H", 0.6667, 0.1667, 0.2642], ["H", 0.8333, 0.5, 0.2642], ["H", 0.0, 0.8333, 0.2642], ["H", 0.0, 0.3333, 0.2642], ["O", 0.1658, 0.0753, 0.7696], ["O", 0.616, 0.6495, 0.7669], ["O", 0.2937, 0.0003, 0.8164], ["O", 0.9955, 0.4845, 0.6529], ["O", 0.2984, 0.8575, 0.897], ["O", 0.5044, 0.144, 0.9132], ["Al", 0.6477, 0.6644, 0.668], ["Al", 0.6513, 0.6862, 0.9419], ["O", 0.6509, 0.657, 0.7075], ["Al", 0.34, 0.327, 0.6742], ["O", 0.521, 0.894, 0.7036], ["O", 0.8129, 0.6908, 0.9622], ["Al", 0.4508, 0.4948, 0.8861], ["O", 0.4614, 0.2902, 0.6982], ["O", 0.1967, 0.338, 0.9628], ["O", 0.6766, 0.9869, 0.7578], ["O", 0.5134, 0.3758, 0.7531], ["Al", 0.8742, 0.8644, 0.8361], ["O", 0.3622, 0.6684, 0.7539], ["Al", 0.4589, 0.2309, 0.8846], ["Hf", 0.3361, 0.1788, 0.7343], ["O", 0.1597, 0.64, 0.8156], ["O", 0.4974, 0.4982, 0.6516], ["Al", 0.9488, 0.8479, 0.9394], ["Hf", 0.4392, 0.5316, 0.738], ["Al", 0.9035, 0.3627, 0.7438], ["O", 0.3652, 0.5307, 0.8555], ["Hf", 0.6876, 0.4871, 0.7764], ["O", 0.6528, 0.8273, 0.653], ["O", 0.3751, 0.3389, 0.9092], ["Al", 0.0243, 0.6515, 0.7305], ["O", 0.009, 0.9946, 0.9634], ["O", 0.5455, 0.4787, 0.8137], ["O", 0.9962, 0.7983, 0.7076], ["O", 0.4419, 0.8678, 0.8519], ["O", 0.3628, 0.189, 0.6507], ["O", 0.6801, 0.1881, 0.6953], ["O", 0.8508, 0.6257, 0.7503], ["O", 0.9955, 0.8126, 0.8069], ["Hf", 0.1773, 0.522, 0.6822], ["Al", 0.2082, 0.5935, 0.7799], ["Al", 0.5326, 0.1985, 0.6738], ["O", 0.746, 0.7119, 0.8577], ["O", 0.9006, 0.4625, 0.7116], ["O", 0.7842, 0.969, 0.8585], ["Hf", 0.1709, 0.6904, 0.9352], ["O", 0.2681, 0.3311, 0.7476], ["Al", 0.1427, 0.8894, 0.8826], ["O", 0.5589, 0.4177, 0.8708], ["O", 0.1878, 0.5789, 0.8998], ["O", 0.5552, 0.655, 0.906], ["O", 0.5208, 0.0327, 0.6526], ["O", 0.8012, 0.8375, 0.9191], ["Al", 0.0061, 0.666, 0.8234], ["Al", 0.463, 0.0178, 0.83], ["O", 0.8493, 0.8965, 0.7462], ["O", 0.2795, 0.0901, 0.8758], ["Al", 0.8364, 0.0489, 0.7345], ["Al", 0.128, 0.9492, 0.6835], ["O", 0.6542, 0.3233, 0.9644], ["Al", 0.0103, 0.1573, 0.6778], ["O", 0.01, 0.0133, 0.6536], ["O", 0.4492, 0.0637, 0.755], ["O", 0.291, 0.9951, 0.7073], ["O", 0.1633, 0.8622, 0.6531], ["O", 0.8139, 0.5336, 0.8204], ["O", 0.166, 0.1442, 0.6973], ["Al", 0.5074, 0.1687, 0.9506], ["O", 0.6425, 0.8263, 0.9644], ["Hf", 0.1138, 0.2369, 0.782], ["O", 0.1726, 0.7988, 0.7594], ["Hf", 0.2541, 0.6816, 0.8622], ["O", 0.5069, 0.512, 0.9623], ["O", 0.0479, 0.8048, 0.9153], ["O", 0.1823, 0.3224, 0.6518], ["Hf", 0.3582, 0.8647, 0.727], ["O", 0.5134, 0.0118, 0.9641], ["O", 0.1857, 0.6793, 0.7085], ["Al", 0.7763, 0.0457, 0.8233], ["O", 0.2456, 0.4564, 0.7958], ["O", 0.7669, 0.8854, 0.8071], ["O", 0.0459, 0.5184, 0.7597], ["O", 0.8291, 0.1675, 0.6512], ["O", 0.1763, 0.8432, 0.9649], ["Al", 0.6571, 0.9846, 0.9454], ["O", 0.7395, 0.3091, 0.766], ["Al", 0.4868, 0.9894, 0.8889], ["Al", 0.7012, 0.8364, 0.7713], ["O", 0.9485, 0.172, 0.8105], ["O", 0.8025, 0.6704, 0.6523], ["O", 0.6233, 0.0676, 0.8088], ["O", 0.832, 0.0349, 0.6963], ["O", 0.2468, 0.2457, 0.8223], ["Al", 0.8278, 0.7453, 0.7247], ["O", 0.3214, 0.6842, 0.9623], ["O", 0.8035, 0.1329, 0.9622], ["O", 0.0426, 0.9546, 0.8553], ["O", 0.0102, 0.317, 0.6924], ["O", 0.358, 0.1914, 0.9637], ["Al", 0.1565, 0.9165, 0.7847], ["O", 0.53, 0.1364, 0.8605], ["O", 0.0172, 0.536, 0.9614], ["O", 0.9507, 0.2212, 0.7505], ["O", 0.611, 0.9428, 0.9072], ["O", 0.3363, 0.4782, 0.6976], ["Al", 0.8486, 0.3383, 0.6782], ["Al", 0.6763, 0.5364, 0.843], ["Al", 0.363, 0.4379, 0.8219], ["O", 0.6831, 0.3376, 0.6519], ["Al", 0.2116, 0.0858, 0.8398], ["O", 0.0875, 0.7274, 0.8594], ["Al", 0.3458, 0.3441, 0.9469], ["Al", 0.6229, 0.1169, 0.7695], ["O", 0.3123, 0.6482, 0.651], ["Al", 0.662, 0.0159, 0.6787], ["Al", 0.7001, 0.835, 0.8873]]}, "structure_after_r2scan": {"lattice_angstrom": [[9.228, 5.328, 0.0], [-9.228, 5.328, 0.0], [0.0, 0.0, 44.56]], "sites_fractional": [["Si", 0.0003, 0.4948, 0.6167], ["Si", 0.1636, 0.835, 0.617], ["Si", 0.9999, 0.001, 0.6148], ["Si", 0.1763, 0.331, 0.6146], ["Si", 0.33, 0.6627, 0.6154], ["Si", 0.3387, 0.1674, 0.6136], ["Si", 0.503, 0.5002, 0.6131], ["Si", 0.6646, 0.8329, 0.6146], ["Si", 0.5002, 0.0013, 0.615], ["Si", 0.6711, 0.3339, 0.615], ["Si", 0.8339, 0.6696, 0.6157], ["Si", 0.8304, 0.1621, 0.6141], ["C", 0.1641, 0.666, 0.6026], ["C", 0.333, 0.9981, 0.6014], ["C", 0.1699, 0.1647, 0.6004], ["C", 0.3361, 0.5003, 0.6001], ["C", 0.4976, 0.8324, 0.6018], ["C", 0.5048, 0.335, 0.6002], ["C", 0.6669, 0.6677, 0.6004], ["C", 0.8315, 0.9976, 0.6005], ["C", 0.6669, 0.1667, 0.6], ["C", 0.8368, 0.5014, 0.6023], ["C", 0.9996, 0.8342, 0.6012], ["C", 0.0037, 0.3299, 0.6021], ["Si", 0.1655, 0.6665, 0.5594], ["Si", 0.3329, 0.9992, 0.5588], ["Si", 0.1671, 0.1662, 0.5583], ["Si", 0.3337, 0.5001, 0.5582], ["Si", 0.4993, 0.8332, 0.5589], ["Si", 0.5012, 0.3337, 0.5582], ["Si", 0.6667, 0.6671, 0.5583], ["Si", 0.8327, 0.9992, 0.5584], ["Si", 0.6664, 0.1666, 0.5583], ["Si", 0.8343, 0.5004, 0.5592], ["Si", 0.9999, 0.8333, 0.5589], ["Si", 0.0009, 0.3327, 0.559], ["C", 0.1667, 0.5, 0.5445], ["C", 0.3333, 0.8333, 0.5445], ["C", 0.1667, 1.0, 0.5445], ["C", 0.3333, 0.3333, 0.5445], ["C", 0.5, 0.6667, 0.5445], ["C", 0.5, 0.1667, 0.5445], ["C", 0.6667, 0.5, 0.5445], ["C", 0.8333, 0.8333, 0.5445], ["C", 0.6667, 1.0, 0.5445], ["C", 0.8333, 0.3333, 0.5445], ["C", 0.0, 0.6667, 0.5445], ["C", 0.0, 0.1667, 0.5445], ["Si", 0.1667, 0.5, 0.502], ["Si", 0.3333, 0.8333, 0.502], ["Si", 0.1667, 1.0, 0.502], ["Si", 0.3333, 0.3333, 0.502], ["Si", 0.5, 0.6667, 0.502], ["Si", 0.5, 0.1667, 0.502], ["Si", 0.6667, 0.5, 0.502], ["Si", 0.8333, 0.8333, 0.502], ["Si", 0.6667, 1.0, 0.502], ["Si", 0.8333, 0.3333, 0.502], ["Si", 0.0, 0.6667, 0.502], ["Si", 0.0, 0.1667, 0.502], ["C", 0.1667, 0.6667, 0.4878], ["C", 0.3333, 0.0, 0.4878], ["C", 0.1667, 0.1667, 0.4878], ["C", 0.3333, 0.5, 0.4878], ["C", 0.5, 0.8333, 0.4878], ["C", 0.5, 0.3333, 0.4878], ["C", 0.6667, 0.6667, 0.4878], ["C", 0.8333, 0.0, 0.4878], ["C", 0.6667, 0.1667, 0.4878], ["C", 0.8333, 0.5, 0.4878], ["C", 0.0, 0.8333, 0.4878], ["C", 0.0, 0.3333, 0.4878], ["Si", 0.1667, 0.6667, 0.4455], ["Si", 0.3333, 0.0, 0.4455], ["Si", 0.1667, 0.1667, 0.4455], ["Si", 0.3333, 0.5, 0.4455], ["Si", 0.5, 0.8333, 0.4455], ["Si", 0.5, 0.3333, 0.4455], ["Si", 0.6667, 0.6667, 0.4455], ["Si", 0.8333, 0.0, 0.4455], ["Si", 0.6667, 0.1667, 0.4455], ["Si", 0.8333, 0.5, 0.4455], ["Si", 0.0, 0.8333, 0.4455], ["Si", 0.0, 0.3333, 0.4455], ["C", 1.0, 0.5, 0.4315], ["C", 0.1667, 0.8333, 0.4315], ["C", 0.0, 0.0, 0.4315], ["C", 0.1667, 0.3333, 0.4315], ["C", 0.3333, 0.6667, 0.4315], ["C", 0.3333, 0.1667, 0.4315], ["C", 0.5, 0.5, 0.4315], ["C", 0.6667, 0.8333, 0.4315], ["C", 0.5, 1.0, 0.4315], ["C", 0.6667, 0.3333, 0.4315], ["C", 0.8333, 0.6667, 0.4315], ["C", 0.8333, 0.1667, 0.4315], ["Si", 1.0, 0.5, 0.389], ["Si", 0.1667, 0.8333, 0.389], ["Si", 0.0, 0.0, 0.389], ["Si", 0.1667, 0.3333, 0.389], ["Si", 0.3333, 0.6667, 0.389], ["Si", 0.3333, 0.1667, 0.389], ["Si", 0.5, 0.5, 0.389], ["Si", 0.6667, 0.8333, 0.389], ["Si", 0.5, 1.0, 0.389], ["Si", 0.6667, 0.3333, 0.389], ["Si", 0.8333, 0.6667, 0.389], ["Si", 0.8333, 0.1667, 0.389], ["C", 0.1667, 0.6667, 0.3748], ["C", 0.3333, 0.0, 0.3748], ["C", 0.1667, 0.1667, 0.3748], ["C", 0.3333, 0.5, 0.3748], ["C", 0.5, 0.8333, 0.3748], ["C", 0.5, 0.3333, 0.3748], ["C", 0.6667, 0.6667, 0.3748], ["C", 0.8333, 0.0, 0.3748], ["C", 0.6667, 0.1667, 0.3748], ["C", 0.8333, 0.5, 0.3748], ["C", 0.0, 0.8333, 0.3748], ["C", 0.0, 0.3333, 0.3748], ["H", 0.1667, 0.6667, 0.3508], ["H", 0.3333, 0.0, 0.3508], ["H", 0.1667, 0.1667, 0.3508], ["H", 0.3333, 0.5, 0.3508], ["H", 0.5, 0.8333, 0.3508], ["H", 0.5, 0.3333, 0.3508], ["H", 0.6667, 0.6667, 0.3508], ["H", 0.8333, 0.0, 0.3508], ["H", 0.6667, 0.1667, 0.3508], ["H", 0.8333, 0.5, 0.3508], ["H", 0.0, 0.8333, 0.3508], ["H", 0.0, 0.3333, 0.3508], ["Si", 0.0005, 0.5033, 0.9977], ["Si", 0.1644, 0.832, 0.0003], ["Si", 0.0006, 0.9979, 0.9991], ["Si", 0.1682, 0.3337, 0.9986], ["Si", 0.3287, 0.669, 0.9989], ["Si", 0.3326, 0.1686, 0.0018], ["Si", 0.4996, 0.5022, 0.0008], ["Si", 0.6629, 0.8313, 0.0023], ["Si", 0.5004, 0.9998, 0.0029], ["Si", 0.6665, 0.3335, 0.0004], ["Si", 0.8306, 0.668, 0.9999], ["Si", 0.8289, 0.1614, 0.9984], ["C", 0.1645, 0.6662, 0.0146], ["C", 0.3328, 0.0011, 0.0141], ["C", 0.1651, 0.1662, 0.0139], ["C", 0.3328, 0.5028, 0.0133], ["C", 0.4973, 0.8324, 0.0148], ["C", 0.4998, 0.3358, 0.0147], ["C", 0.6648, 0.6661, 0.0146], ["C", 0.833, 0.9981, 0.0138], ["C", 0.6674, 0.1675, 0.015], ["C", 0.8328, 0.5014, 0.0127], ["C", 0.9979, 0.8316, 0.0143], ["C", 0.9983, 0.3323, 0.0111], ["Si", 0.1659, 0.666, 0.0564], ["Si", 0.333, 0.0001, 0.0568], ["Si", 0.1661, 0.1664, 0.0564], ["Si", 0.3329, 0.5006, 0.0561], ["Si", 0.499, 0.8328, 0.057], ["Si", 0.4999, 0.334, 0.0568], ["Si", 0.6664, 0.6663, 0.057], ["Si", 0.8337, 0.9999, 0.0563], ["Si", 0.6674, 0.1671, 0.0568], ["Si", 0.8338, 0.5005, 0.0559], ["Si", 0.9993, 0.8325, 0.0564], ["Si", 0.9996, 0.3331, 0.0552], ["C", 0.1667, 0.5, 0.0705], ["C", 0.3333, 0.8333, 0.0705], ["C", 0.1667, 1.0, 0.0705], ["C", 0.3333, 0.3333, 0.0705], ["C", 0.5, 0.6667, 0.0705], ["C", 0.5, 0.1667, 0.0705], ["C", 0.6667, 0.5, 0.0705], ["C", 0.8333, 0.8333, 0.0705], ["C", 0.6667, 1.0, 0.0705], ["C", 0.8333, 0.3333, 0.0705], ["C", 0.0, 0.6667, 0.0705], ["C", 0.0, 0.1667, 0.0705], ["Si", 0.1667, 0.5, 0.113], ["Si", 0.3333, 0.8333, 0.113], ["Si", 0.1667, 1.0, 0.113], ["Si", 0.3333, 0.3333, 0.113], ["Si", 0.5, 0.6667, 0.113], ["Si", 0.5, 0.1667, 0.113], ["Si", 0.6667, 0.5, 0.113], ["Si", 0.8333, 0.8333, 0.113], ["Si", 0.6667, 1.0, 0.113], ["Si", 0.8333, 0.3333, 0.113], ["Si", 0.0, 0.6667, 0.113], ["Si", 0.0, 0.1667, 0.113], ["C", 0.1667, 0.6667, 0.1272], ["C", 0.3333, 0.0, 0.1272], ["C", 0.1667, 0.1667, 0.1272], ["C", 0.3333, 0.5, 0.1272], ["C", 0.5, 0.8333, 0.1272], ["C", 0.5, 0.3333, 0.1272], ["C", 0.6667, 0.6667, 0.1272], ["C", 0.8333, 0.0, 0.1272], ["C", 0.6667, 0.1667, 0.1272], ["C", 0.8333, 0.5, 0.1272], ["C", 0.0, 0.8333, 0.1272], ["C", 0.0, 0.3333, 0.1272], ["Si", 0.1667, 0.6667, 0.1695], ["Si", 0.3333, 0.0, 0.1695], ["Si", 0.1667, 0.1667, 0.1695], ["Si", 0.3333, 0.5, 0.1695], ["Si", 0.5, 0.8333, 0.1695], ["Si", 0.5, 0.3333, 0.1695], ["Si", 0.6667, 0.6667, 0.1695], ["Si", 0.8333, 0.0, 0.1695], ["Si", 0.6667, 0.1667, 0.1695], ["Si", 0.8333, 0.5, 0.1695], ["Si", 0.0, 0.8333, 0.1695], ["Si", 0.0, 0.3333, 0.1695], ["C", 1.0, 0.5, 0.1835], ["C", 0.1667, 0.8333, 0.1835], ["C", 0.0, 0.0, 0.1835], ["C", 0.1667, 0.3333, 0.1835], ["C", 0.3333, 0.6667, 0.1835], ["C", 0.3333, 0.1667, 0.1835], ["C", 0.5, 0.5, 0.1835], ["C", 0.6667, 0.8333, 0.1835], ["C", 0.5, 1.0, 0.1835], ["C", 0.6667, 0.3333, 0.1835], ["C", 0.8333, 0.6667, 0.1835], ["C", 0.8333, 0.1667, 0.1835], ["Si", 1.0, 0.5, 0.226], ["Si", 0.1667, 0.8333, 0.226], ["Si", 0.0, 0.0, 0.226], ["Si", 0.1667, 0.3333, 0.226], ["Si", 0.3333, 0.6667, 0.226], ["Si", 0.3333, 0.1667, 0.226], ["Si", 0.5, 0.5, 0.226], ["Si", 0.6667, 0.8333, 0.226], ["Si", 0.5, 1.0, 0.226], ["Si", 0.6667, 0.3333, 0.226], ["Si", 0.8333, 0.6667, 0.226], ["Si", 0.8333, 0.1667, 0.226], ["C", 0.1667, 0.6667, 0.2402], ["C", 0.3333, 0.0, 0.2402], ["C", 0.1667, 0.1667, 0.2402], ["C", 0.3333, 0.5, 0.2402], ["C", 0.5, 0.8333, 0.2402], ["C", 0.5, 0.3333, 0.2402], ["C", 0.6667, 0.6667, 0.2402], ["C", 0.8333, 0.0, 0.2402], ["C", 0.6667, 0.1667, 0.2402], ["C", 0.8333, 0.5, 0.2402], ["C", 0.0, 0.8333, 0.2402], ["C", 0.0, 0.3333, 0.2402], ["H", 0.1667, 0.6667, 0.2642], ["H", 0.3333, 0.0, 0.2642], ["H", 0.1667, 0.1667, 0.2642], ["H", 0.3333, 0.5, 0.2642], ["H", 0.5, 0.8333, 0.2642], ["H", 0.5, 0.3333, 0.2642], ["H", 0.6667, 0.6667, 0.2642], ["H", 0.8333, 0.0, 0.2642], ["H", 0.6667, 0.1667, 0.2642], ["H", 0.8333, 0.5, 0.2642], ["H", 0.0, 0.8333, 0.2642], ["H", 0.0, 0.3333, 0.2642], ["O", 0.1591, 0.0295, 0.7722], ["O", 0.6008, 0.6028, 0.7668], ["O", 0.2915, 0.9689, 0.8186], ["O", 0.9942, 0.4646, 0.6538], ["O", 0.2877, 0.8353, 0.8973], ["O", 0.4942, 0.1238, 0.9139], ["Al", 0.6625, 0.6692, 0.6679], ["Al", 0.6526, 0.6784, 0.9421], ["O", 0.6644, 0.6426, 0.7057], ["Al", 0.3737, 0.343, 0.6723], ["O", 0.5151, 0.8646, 0.7025], ["O", 0.8123, 0.6829, 0.9626], ["Al", 0.4591, 0.4801, 0.885], ["O", 0.4464, 0.2567, 0.699], ["O", 0.196, 0.3344, 0.9627], ["O", 0.663, 0.9383, 0.7589], ["O", 0.4845, 0.3252, 0.7557], ["Al", 0.8791, 0.808, 0.8319], ["O", 0.3586, 0.6447, 0.755], ["Al", 0.4465, 0.2055, 0.885], ["Hf", 0.3163, 0.1313, 0.7334], ["O", 0.1479, 0.5828, 0.8178], ["O", 0.5126, 0.5026, 0.6512], ["Al", 0.9516, 0.838, 0.9399], ["Hf", 0.4019, 0.4772, 0.7447], ["Al", 0.8921, 0.3165, 0.7447], ["O", 0.3664, 0.5044, 0.8539], ["Hf", 0.6717, 0.4331, 0.7759], ["O", 0.6537, 0.825, 0.6523], ["O", 0.375, 0.328, 0.9093], ["Al", 0.0039, 0.5903, 0.7279], ["O", 0.0072, 0.9879, 0.9631], ["O", 0.5419, 0.4331, 0.8135], ["O", 0.9894, 0.741, 0.7099], ["O", 0.4344, 0.836, 0.8538], ["O", 0.368, 0.189, 0.6501], ["O", 0.6708, 0.16, 0.6948], ["O", 0.8341, 0.5736, 0.7502], ["O", 0.9911, 0.7607, 0.8062], ["Hf", 0.18, 0.4908, 0.6805], ["Al", 0.1987, 0.585, 0.7787], ["Al", 0.5314, 0.1801, 0.6733], ["O", 0.7619, 0.664, 0.8539], ["O", 0.8895, 0.4124, 0.7116], ["O", 0.7592, 0.9402, 0.8599], ["Hf", 0.1651, 0.676, 0.9353], ["O", 0.2336, 0.2681, 0.7436], ["Al", 0.1309, 0.8586, 0.8815], ["O", 0.5537, 0.3871, 0.8708], ["O", 0.187, 0.5578, 0.9015], ["O", 0.5588, 0.6439, 0.905], ["O", 0.5109, 0.016, 0.6522], ["O", 0.8014, 0.8298, 0.9199], ["Al", 0.9952, 0.6119, 0.824], ["Al", 0.4614, 0.9858, 0.8313], ["O", 0.8421, 0.8542, 0.7474], ["O", 0.2665, 0.066, 0.8768], ["Al", 0.8216, 0.0017, 0.7354], ["Al", 0.1202, 0.8939, 0.6879], ["O", 0.6505, 0.317, 0.9642], ["Al", 0.0007, 0.1092, 0.6826], ["O", 1.0, 0.0152, 0.6507], ["O", 0.4415, 0.0188, 0.7562], ["O", 0.2796, 0.946, 0.7101], ["O", 0.1555, 0.8457, 0.6531], ["O", 0.8074, 0.4751, 0.819], ["O", 0.1212, 0.0572, 0.7021], ["Al", 0.5036, 0.1624, 0.9508], ["O", 0.6397, 0.8182, 0.9647], ["Hf", 0.109, 0.1942, 0.7821], ["O", 0.1925, 0.7538, 0.7675], ["Hf", 0.2489, 0.649, 0.8629], ["O", 0.5059, 0.507, 0.9622], ["O", 0.0345, 0.7801, 0.9143], ["O", 0.2141, 0.3354, 0.6514], ["Hf", 0.3601, 0.8236, 0.7288], ["O", 0.5094, 0.0062, 0.9649], ["O", 0.1784, 0.6379, 0.7099], ["Al", 0.7725, 0.005, 0.8239], ["O", 0.2665, 0.4255, 0.7892], ["O", 0.765, 0.8441, 0.8077], ["O", 0.0341, 0.478, 0.7594], ["O", 0.811, 0.1487, 0.6507], ["O", 0.1618, 0.8312, 0.9641], ["Al", 0.6512, 0.9778, 0.9473], ["O", 0.7261, 0.2631, 0.7658], ["Al", 0.4749, 0.9674, 0.8902], ["Al", 0.6909, 0.7895, 0.7722], ["O", 0.9432, 0.1302, 0.8099], ["O", 0.8153, 0.6769, 0.6515], ["O", 0.6188, 0.0296, 0.8099], ["O", 0.8173, 0.0018, 0.6971], ["O", 0.2424, 0.2174, 0.8219], ["Al", 0.8219, 0.7031, 0.7261], ["O", 0.3201, 0.6822, 0.9625], ["O", 0.7998, 0.1273, 0.9626], ["O", 0.0372, 0.9227, 0.8525], ["O", 0.0145, 0.2814, 0.6901], ["O", 0.3555, 0.1866, 0.9637], ["Al", 0.1615, 0.8768, 0.7876], ["O", 0.5172, 0.1069, 0.8612], ["O", 0.0114, 0.5236, 0.9614], ["O", 0.9361, 0.176, 0.7504], ["O", 0.6024, 0.9302, 0.9096], ["O", 0.3439, 0.4589, 0.7005], ["Al", 0.845, 0.3025, 0.6771], ["Al", 0.6764, 0.4883, 0.842], ["Al", 0.3642, 0.4081, 0.8206], ["O", 0.6782, 0.3247, 0.6522], ["Al", 0.2082, 0.0597, 0.8399], ["O", 0.082, 0.6935, 0.859], ["Al", 0.3441, 0.3393, 0.9467], ["Al", 0.6131, 0.071, 0.7707], ["O", 0.3108, 0.6368, 0.6514], ["Al", 0.6528, 0.9895, 0.6772], ["Al", 0.6916, 0.8354, 0.8911]]}, "definitions": "The barrier for holes is the channel's valence edge less the insulator's, and that for electrons is the insulator's conduction edge less the channel's. By our own rule, the glass's valence edge passes over one filled level for every 20 anions, which in oxides usually puts it 0.2 to 0.7 eV under the highest, and with nitrogen can put it further. Its conduction edge passes over up to as many empty levels that are spread over fewer than ten atoms.", "run_times": ["r²SCAN and HSE06 on the channel's crystal (8 atoms): 8 s on 16 vCPUs (Intel Xeon).", "melt, quench and vibrations of the glass with PET-MAD, 6 runs (117 atoms): 940 to 1,363 s each on 4 vCPUs (Intel Xeon).", "r²SCAN relaxation of the glass in the DFT code, 6 runs (117 atoms): 84 to 136 s each on 16 vCPUs (AMD EPYC).", "levels of the glass in the DFT code, once with HSE06 and twice with dielectric-dependent PBE0, 6 runs (117 atoms): 218 to 411 s each on 16 vCPUs (AMD EPYC).", "melt and quench of the insulator on the channel with PET-MAD, 10 runs (284 atoms): 934 to 4,664 s each on 16 vCPUs (AMD EPYC, Intel Xeon).", "r²SCAN relaxation of the stack in the DFT code, 10 runs (380 atoms): 167 to 525 s each on 16 vCPUs (AMD EPYC)."]}